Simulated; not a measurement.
{"formula": "Sr4Ti3VO12", "space_group": "I4/mmm", "property": "orbital make-up of the electronic states", "method": {"name": "r²SCAN+U (U = 1.4 eV on Ti and 1 eV on V), with Löwdin's projections of the states", "program": "our DFT code", "known_error": "In our tests on eleven compounds of Cr to Ni, VASP's U, which acts on other orbitals than our DFT code's, gave the d states 1 to 9 points more of the valence edge, in one made the lowest empty state another band's, and moved the d states' centre up by up to 0.4 eV and the anion's p down by up to 0.6 in the five where those were compared, while another choice of orbitals often changes a share by 10 to 60% of itself."}, "notes": ["Our DFT code projects the states on free atoms' orbitals, made orthogonal by Löwdin's method, and our own script averages over energy, so counts and shares are approximate.", "A shell's centre is the mean energy of the middle 80% of its filled states, over all its element's atoms, and its marks are the means around their 10% and 90% points. Its count includes its share of the bonds, so a formally empty shell has one too.", "What a shell has below the lowest energy that is counted, as in the 2s bands of N, O and F, is left out, so its count can be short.", "Energies are from the valence-band top, and states are counted down to −12 eV. A shell may have gaps between its marks, so its centre is a mean and needn't be a level. Weight in a distant band can pull a mark far out, and the centre too.", "The U lowers the filled states of the shell that it acts on and raises the empty ones, so these figures depend on its size.", "The shares of the highest filled and the lowest empty state are means over any states that are degenerate with them. Those within 0.3 eV can differ, since a flatter band nearby can outweigh that state.", "The rest of the states lies in shells that aren't named, such as most elements' outer s, or in no orbital, as between the atoms. Most metals' empty p shells aren't projected on, so their neighbours' counts and shares take in part of that weight.", "The empty d shell of Sr is projected on for the shares, and not for the counts.", "The d shell of Sr is wide enough to take in part of the neighbours' states, so its weight in the filled states can be too high.", "The remaining notes are on the crystal's structure and ground state.", "r²SCAN+U can choose the wrong magnetic order, or give one to a crystal that really has none.", "A U can give moments to a compound with one d electron that really has none, as it does the metal SrVO₃, and VO₂, whose ions really pair.", "With a U, an order of the d orbitals can distort a crystal far more than it really does."], "caution": "The crystal's structure or ground state is in some doubt; see the notes after the results.", "structure": {"cell": {"a": 7.781, "c": 7.817}, "sites": [["Sr", "8f", 0.25, 0.25, 0.25], ["Ti", "2a", 0, 0, 0], ["Ti", "4c", 0, 0.5, 0], ["V", "2b", 0, 0, 0.5], ["O", "4d", 0, 0.5, 0.25], ["O", "4e", 0, 0, 0.2495], ["O", "8i", 0.251, 0, 0], ["O", "8j", 0.2531, 0.5, 0]], "relaxed_in": "r²SCAN+U (U = 1.4 eV on Ti and 1 eV on V)", "starting_structure": "a calculated one from the Alexandria database"}, "values": {"filled_shells": {"Ti 3d": {"electrons_per_atom": 1.9, "centre_eV": -4.53, "lower_mark_eV": -5.6, "upper_mark_eV": -2.8}, "V 3d": {"electrons_per_atom": 2.9, "centre_eV": -3.82, "lower_mark_eV": -5.5, "upper_mark_eV": -0.1}, "O 2p": {"electrons_per_atom": 5.1, "centre_eV": -3.47, "lower_mark_eV": -5.3, "upper_mark_eV": -1.8}}, "shares_within_0.3_eV_of_the_valence_band_top_percent": {"V 3d": 61, "O 2p": 29, "Ti 3d": 6, "Sr 4d": 2, "the rest": 2}, "shares_within_0.3_eV_of_the_conduction_band_bottom_percent": {"V 3d": 57, "Ti 3d": 30, "O 2p": 11, "Sr 4d": 2, "the rest": 1}, "shares_of_the_highest_filled_state_percent": {"V 3d": 62, "O 2p": 32, "Sr 4d": 2, "Ti 3d": 2, "the rest": 2}, "shares_of_the_lowest_empty_state_percent": {"V 3d": 51, "Ti 3d": 41, "O 2p": 4, "Sr 4d": 3}}, "ground_state": {"method": "r²SCAN+U", "program": "our DFT code", "energy_above_hull_meV_per_atom": 5, "magnetic_order": "antiferromagnetic", "kind_of_order_is_decided_in_this_method": false}, "notes_on_the_results": {"notes": ["The remaining notes are on the crystal's structure and ground state.", "The crystal's structure is within 0.1 Å of space group Im-3m.", "The crystal's relaxation began in space group Im-3m with 20 atoms in the primitive cell, and didn't keep that symmetry.", "The magnetic order is undecided, since the lowest states are too close to rank with confidence.", "The gap depends on the order: in r²SCAN+U and on the same k-points, another state, with a net moment of 1.0 μB per formula unit, has a gap that is 0.16 eV narrower.", "The electrons with a U may settle in several states, and this is the lowest that a search found in this cell."]}, "run_times": {"this_property": ["Our DFT code, r²SCAN+U single point with density of states, 2 runs (40 atoms, 75 k-points, 405-point k-mesh for the density of states, spin-polarised): 2.3 to 2.8 min each on 16 vCPUs (AMD EPYC).", "Of these, the runs added for the analysis of the shells (methods run: r²SCAN+U) used 45 vCPU-minutes.", "Of these, the runs added for the analysis of the band edges (methods run: r²SCAN+U) used 37 vCPU-minutes.", "A calculation may also rest on runs that weren't added for it."]}}